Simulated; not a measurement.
{"formula": "BaAg2AlF8", "space_group": "P-1", "property": "orbital make-up of the electronic states", "method": {"name": "r²SCAN, with Löwdin's projections of the states", "program": "our DFT code", "known_error": "In our tests on 61 crystals, our DFT code and VASP agreed within 0.05 eV on a centre and 1 point on a share nine times in ten, but another choice of orbitals often changes a share by 10 to 60% of itself, and typically moves a centre by 0.1 eV, or by 0.3 for an early metal's d and 0.7 for a metal's p."}, "notes": ["Our DFT code projects the states on free atoms' orbitals, made orthogonal by Löwdin's method, and our own script averages over energy, so counts and shares are approximate.", "A shell's centre is the mean energy of the middle 80% of its filled states, over all its element's atoms, and its marks are the means around their 10% and 90% points. Its count includes its share of the bonds, so a formally empty shell has one too.", "What a shell has below the lowest energy that is counted, as in the 2s bands of N, O and F, is left out, so its count can be short.", "Energies are from the valence-band top, and states are counted down to −12 eV, or −17 for Ba 5p. A shell may have gaps between its marks, so its centre is a mean and needn't be a level. Weight in a distant band can pull a mark far out, and the centre too.", "The shares of the highest filled and the lowest empty state are means over any states that are degenerate with them. Those within 0.3 eV can differ, since a flatter band nearby can outweigh that state.", "The rest of the states lies in shells that aren't named, such as most elements' outer s, or in no orbital, as between the atoms. Most metals' empty p shells aren't projected on, so their neighbours' counts and shares take in part of that weight.", "The empty d shell of Ba is projected on for the shares, and not for the counts.", "The d shell of Ba is wide enough to take in part of the neighbours' states, so its weight in the filled states can be too high.", "These states are calculated without spin–orbit coupling, which would split Ba 5p.", "The remaining notes are on the crystal's structure and ground state.", "r²SCAN can choose the wrong magnetic order, or give one to a crystal that really has none."], "caution": "The crystal's structure or ground state is in some doubt; see the notes after the results.", "values": {"filled_shells": {"Ag 4d": {"electrons_per_atom": 9.6, "centre_eV": -1.73, "lower_mark_eV": -4.1, "upper_mark_eV": -0.7}, "Ba 5p": {"electrons_per_atom": 5.9, "centre_eV": -10.61, "lower_mark_eV": -10.7, "upper_mark_eV": -9.6}, "Al 3p": {"electrons_per_atom": 0.5, "centre_eV": -5.05, "lower_mark_eV": -6.1, "upper_mark_eV": -3.4}, "F 2p": {"electrons_per_atom": 5.7, "centre_eV": -3.6, "lower_mark_eV": -5.4, "upper_mark_eV": -1.7}}, "shares_within_0.3_eV_of_the_valence_band_top_percent": {"Ag 4d": 63, "F 2p": 34, "the rest": 3}, "shares_within_0.3_eV_of_the_conduction_band_bottom_percent": {"Ag 4d": 62, "F 2p": 35, "the rest": 2}, "shares_of_the_highest_filled_state_percent": {"Ag 4d": 59, "F 2p": 38, "the rest": 2}, "shares_of_the_lowest_empty_state_percent": {"Ag 4d": 62, "F 2p": 34, "Ba 5d": 1, "the rest": 3}, "other_spins_edge_below_the_valence_band_top_eV": 0.37, "other_spins_edge_above_the_conduction_band_bottom_eV": 3.5, "top_and_bottom_have_opposite_spins": false}, "structure": {"cell": {"a": 5.182, "b": 4.951, "c": 6.883, "alpha": 67.01, "beta": 85.43, "gamma": 82.66}, "sites": [["Ag", "2i", 0.4694, 0.4075, 0.2859], ["Ba", "1a", 0, 0, 0], ["Al", "1b", 0, 0, 0.5], ["F", "2i", 0.0137, 0.6785, 0.7491], ["F", "2i", 0.2252, 0.7964, 0.3793], ["F", "2i", 0.2648, 0.1222, 0.5876], ["F", "2i", 0.4591, 0.2509, 1.0147]], "relaxed_in": "r²SCAN", "starting_structure": "a calculated one from the Alexandria database"}, "ground_state": {"method": "r²SCAN", "program": "our DFT code", "energy_above_hull_meV_per_atom": 70, "magnetic_order": "ferromagnetic", "kind_of_order_is_decided_in_this_method": false}, "notes_on_the_results": {"notes": ["The highest energy at which Ba 5p holds most of the states is −10.37 eV, and the next band begins 3.75 eV above that.", "The remaining notes are on the crystal's structure and ground state.", "The crystal's relaxation moved far from the starting structure.", "The magnetic order is undecided, since the lowest states are too close to rank with confidence.", "In r²SCAN, a gap as narrow as this crystal's is often half the real one, or less."]}, "run_times": {"this_property": ["Our DFT code, r²SCAN single point with density of states, 2 runs (12 atoms, 210 k-points, 1,188-point k-mesh for the density of states, spin-polarised): 73 to 84 s each on 16 vCPUs (AMD EPYC).", "Of these, the runs added for the analysis of the shells (methods run: r²SCAN) used 19 vCPU-minutes.", "Of these, the runs added for the analysis of the band edges (methods run: r²SCAN) used 22 vCPU-minutes.", "A calculation may also rest on runs that weren't added for it."]}}